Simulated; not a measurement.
{"formula": "YRuO3", "space_group": "Pnma", "property": "infrared spectrum", "method": {"name": "PBEsol+U (U = 3.5 eV on Ru), from the harmonic vibrations at Γ and the Born charges", "program": "dft", "known_error": "In our tests of r²SCAN on 200 measured infrared and Raman lines of 41 crystals, half of the frequencies were within 1.6% and nine in ten within 7%, soft ones worst, but no intensity was compared with a measurement; none of those tests was in PBEsol+U."}, "notes": ["By symmetry, the optical modes are 7Ag + 5B1g + 7B2g + 5B3g, seen in Raman spectra alone; 9B1u + 7B2u + 9B3u, seen in infrared spectra alone; and 8Au, seen in neither.", "The lines are at their harmonic, transverse frequencies. Stability away from Γ wasn't calculated. Only some are described one by one, mostly the strongest. Intensities are areas, averaged over directions and for a mole of the formula as it's written. A relative one has the largest as 100, and is null where symmetry forbids the line. Brackets give the direction of the field that is absorbed. Only the main shares of the kinetic energy are given. A line with no motion named may still stretch bonds.", "The remaining notes are on the crystal's structure and ground state.", "r²SCAN can choose the wrong magnetic order, or give one to a crystal that really has none."], "caution": "The crystal's structure or ground state is in some doubt; see the notes after the results.", "structure": {"cell": {"a": 5.897, "b": 7.504, "c": 5.168}, "sites": [["Y", "4c", 0.0809, 0.25, 0.4678], ["Ru", "4a", 0, 0, 0], ["O", "4c", 0.4403, 0.25, 0.6303], ["O", "8d", 0.1877, 0.5583, 0.6774]], "relaxed_in": "r²SCAN", "starting_structure": "a calculated one from the Materials Cloud three-dimensional crystals database, as copied in the data set Massive Atomic Diversity"}, "values": {"infrared_active_lines": 25, "strongest_line_cm-1": 582, "its_intensity_km_per_mol": 769, "total_intensity_km_per_mol": 3745, "highest_polar_longitudinal_frequency_cm-1": 676, "lines": [{"frequency_cm-1": 103, "symmetry": "Au", "relative_intensity": null, "raman_active": false, "kinetic_energy": "Y 62%, O 20%, Ru 18%"}, {"frequency_cm-1": 176, "symmetry": "B2u (∥ b)", "relative_intensity": 25, "raman_active": false, "kinetic_energy": "Y 50%, Ru 41%"}, {"frequency_cm-1": 179, "symmetry": "B1u (∥ c)", "relative_intensity": 27, "raman_active": false, "kinetic_energy": "Y 59%, Ru 30%"}, {"frequency_cm-1": 487, "symmetry": "B3u (∥ a)", "relative_intensity": 50, "raman_active": false, "kinetic_energy": "O 89%", "motion": "stretches Ru–O"}, {"frequency_cm-1": 517, "symmetry": "B1u (∥ c)", "relative_intensity": 36, "raman_active": false, "kinetic_energy": "O 90%"}, {"frequency_cm-1": 544, "symmetry": "B1u (∥ c)", "relative_intensity": 27, "raman_active": false, "kinetic_energy": "O 90%", "motion": "stretches Ru–O"}, {"frequency_cm-1": 566, "symmetry": "B1u (∥ c)", "relative_intensity": 54, "raman_active": false, "kinetic_energy": "O 93%", "motion": "stretches Ru–O"}, {"frequency_cm-1": 582, "symmetry": "B2u (∥ b)", "relative_intensity": 100, "raman_active": false, "kinetic_energy": "O 87%", "motion": "stretches Ru–O"}, {"frequency_cm-1": 588, "symmetry": "B3u (∥ a)", "relative_intensity": 69, "raman_active": false, "kinetic_energy": "O 86%", "motion": "stretches Ru–O"}, {"frequency_cm-1": 659, "symmetry": "B1g", "relative_intensity": null, "raman_active": true, "kinetic_energy": "O 99%", "motion": "stretches Ru–O"}], "all_absorbing_lines_cm-1": [134, 146, 159, 176, 179, 207, 237, 254, 258, 273, 281, 283, 317, 339, 460, 472, 482, 487, 517, 544, 544, 565, 566, 582, 588], "their_relative_intensities": [1, 6, 0, 25, 27, 14, 1, 0, 0, 2, 6, 23, 6, 1, 8, 12, 9, 50, 36, 27, 9, 1, 54, 100, 69]}, "ground_state": {"method": "r²SCAN", "program": "dft", "energy_above_hull_meV_per_atom": 76, "magnetic_order": "antiferromagnetic"}, "notes_on_the_results": {"notes": ["Perturbation theory here doesn't take r²SCAN with spin, so the crystal was relaxed again in PBEsol+U, with a U of 3.5 eV on Ru. These results are for that crystal, and the structure that is given is the one from which it began. The new cell is 1.0% smaller, and its gap on the k-mesh is 1.42 eV.", "The Born charges, as means over directions and each element's atoms, are 4.01 for Y, 2.50 for Ru and −2.17 for O.", "The remaining notes are on the crystal's structure and ground state.", "Without a U, the gap in r²SCAN of a compound with moments on an open d shell can be several times too narrow.", "The ground state leaves out spin–orbit coupling, which is strong on Ru, and can change or remove the moments, and with them the order and any gap."]}, "run_times": {"this_property": ["PBEsol+U single point, 4 runs (20 atoms, spin-polarised): from 10 s (24 k-points, light settings) to 47 s (54 k-points) on 4 vCPUs (Intel Xeon), summing to 1.7 min.", "PBEsol+U single point (20 atoms, 180 k-points, spin-polarised): 30 s on 16 vCPUs (AMD EPYC).", "PBEsol+U search for the lowest filling of the orbitals, 2 runs (20 atoms, 18 k-points, spin-polarised, light settings): 20 s to 3.6 min each on 4 vCPUs (Intel Xeon).", "PBEsol+U relaxation (20 atoms, 54 k-points, spin-polarised, 6 steps): 28 s on 16 vCPUs (AMD EPYC).", "PBEsol+U single point with band energies, 3 runs (20 atoms, 180 k-points, spin-polarised): from 11 s (bands at 30 k-points) to 47 s (bands at 97 k-points) on 16 vCPUs, summing to 72 s.", "PBEsol+U DFPT Γ-point phonons, permittivity and Born charges with their ground state (20 atoms, 96 k-points, 384-point k-mesh for the field's response in a reduced basis, spin-polarised): 15 min on 16 vCPUs (AMD EPYC).", "Together these used 5.0 vCPU-hours."]}}